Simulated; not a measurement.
{"material": "amorphous SiO₂/largely crystalline HfO₂ with an oxide layer of 75% Ta and 25% Ce", "family": "dipole layers between amorphous silica and largely crystalline hafnia", "design": {"dopant": "Ce", "codopant": "Ta", "share": 75}, "added_cations_1e14_per_cm2": {"Ce": 1.81, "Ta": 5.44}, "method": "Learned potentials made this structure. NEP89 quenched the two films, and PET-MAD relaxed them, and then, with every mass set to 25 u, melted the middle of the stack at 5000 K, held it at 3200 K for 4.5 ps, cooled it to 1400 K in 9 ps and then to 100 K, and relaxed it. r²SCAN at 500 eV (PAW, Γ point, dipole correction) then relaxed it for up to 12 steps, towards 0.12 eV/Å. Atoms tagged 0 stayed where the potentials put them, and those tagged 2 moved as one body. The undoped stacks' and crystalline oxides' values were calculated beforehand in the DFT code, with the same PAW files. A threshold shift is the vacuum step of a blank, which is the same stack with a layer of HfO₂, less this stack's.", "check_against_measurements": "This method missed its check: for six elements, differences between mean shifts were 0.32 V off, where 0.25 was allowed and predicting no change gives 0.44. That supports a large change's direction, and not its size. The other quantities are unchecked. No measured shift was compared for Ce.", "limits": "There is no silicon channel, gate metal or fixed charge, and the layer was put at the interface by hand. The potentials have no explicit long-range electrostatics. PET-MAD's energies favour large dipoles more than r²SCAN's do, so it probably exaggerates differences between layers. The slab's free faces can set its gap. The melt's height is fixed by an assumed volume for each oxide, which the added thickness mostly repeats.", "note": "This is one small glass. Its step scatters from glass to glass by 0.6 to 1.2 V, depending on the layer, so only the mean of many is a prediction. A state's shares are as the DFT code divides it among the atoms, and another division would give other shares.", "zero_of_the_shifts": "The blank only adds HfO₂ to HfO₂, which should shift nothing, yet its vacuum step lies 0.26 ± 0.05 V from that of the stack with no layer, for an unknown cause. So the zero of these shifts is unsure by about that much, and those from the blank were mostly more negative than the measured ones.", "threshold_shift_of_all_cells_V": {"mean": -0.377, "standard_error": 0.063, "cells": 125, "mean_from_the_stack_with_no_layer": -0.113}, "r2SCAN": {"vacuum_step_hafnia_less_silica_eV": -1.607, "slab_gap_eV": 1.832, "highest_filled_state_shares": {"O": 0.95, "Si": 0.0, "Hf": 0.03, "Ta": 0.02, "Ce": 0.0}, "lowest_empty_state_shares": {"O": 0.04, "Si": 0.0, "Hf": 0.0, "Ta": 0.0, "Ce": 0.95}, "threshold_shift_V": -0.337, "largest_force_left_eV_per_angstrom": 0.091, "dopants": {"Ce": {"effective_coordination_number": 3.67, "oxygen_bond_angstrom": 2.067, "share_of_its_oxygens_on_Si": 0.5, "share_of_its_oxygens_on_Hf": 0.25}, "Ta": {"effective_coordination_number": 5.25, "oxygen_bond_angstrom": 1.946, "share_of_its_oxygens_on_Si": 0.31, "share_of_its_oxygens_on_Hf": 0.59}}, "Si_O_Si_bridges": 41, "oxygens_on_one_Si": 14, "O_O_bonds": 0}, "structure_from_the_learned_potentials": {"cell_angstrom": [10.5, 10.5, 30.0], "elements": "O O O O O Si Si O Si Si Si Si O O O O O O Si O O O Si O Si Si O Si Si O O O O O O Si O O O O Si O O O O Si Si Si O O O Si Si Si O O O O O O O Si O O O Si O O Si Si O O Hf Hf O Hf Hf O Hf O O O O O Hf O O O O Hf O O Hf Hf Hf Hf Hf O Hf O O Hf Hf O O O O O O O O Hf O O Hf O Hf O O O O O Hf O O Hf O O O O O Hf O O O O Hf O Hf O O O Hf O O O O O O O Ta Ce O O Ta O O O Ce O O O Ta O O O Ta O Ta O Ta", "tags": "111000101010110100111100010011000101110011101011010100111101110001110000212121122211121111122121111122212111222222222221211111122122211121121222111111111111111111111111111", "positions_angstrom": [[7.856, 0.451, 10.42], [1.353, 8.246, 9.944], [3.024, 4.982, 13.565], [3.056, 2.138, 5.469], [9.836, 2.84, 7.762], [6.588, 8.017, 8.719], [8.785, 4.026, 11.994], [6.633, 6.939, 7.515], [2.868, 8.238, 9.515], [5.746, 5.693, 7.027], [4.581, 4.827, 13.13], [9.728, 3.36, 6.208], [10.449, 6.523, 11.107], [8.17, 2.554, 11.957], [7.892, 8.933, 8.564], [6.767, 0.593, 12.927], [4.562, 0.267, 6.637], [6.863, 2.815, 7.702], [5.212, 7.605, 11.452], [4.713, 3.494, 12.222], [3.907, 9.335, 19.027], [6.294, 7.449, 10.234], [1.737, 2.535, 6.303], [1.404, 1.349, 7.379], [3.181, 6.99, 6.882], [0.085, 5.18, 10.202], [0.522, 5.616, 8.711], [4.098, 9.515, 7.503], [0.195, 8.126, 11.029], [2.289, 10.257, 17.163], [2.936, 9.624, 8.655], [5.341, 8.984, 8.392], [10.031, 4.957, 6.333], [9.548, 9.065, 10.433], [1.696, 6.51, 6.481], [4.477, 2.338, 11.12], [3.721, 8.001, 10.877], [5.548, 4.674, 14.417], [3.284, 7.019, 8.517], [5.412, 4.876, 8.388], [2.316, 3.005, 17.698], [0.548, 1.74, 9.886], [4.952, 6.25, 12.328], [1.871, 3.975, 7.071], [4.53, 2.512, 15.43], [6.883, 3.196, 6.107], [1.544, 2.607, 10.875], [5.61, 3.696, 15.72], [3.531, 8.483, 6.38], [5.469, 4.61, 17.048], [0.426, 2.668, 5.347], [5.296, 10.436, 12.868], [5.512, 3.273, 8.502], [0.095, 1.511, 8.335], [9.153, 4.436, 10.448], [7.905, 5.086, 12.848], [3.063, 2.412, 10.358], [1.263, 4.196, 10.673], [6.562, 4.777, 5.978], [9.238, 0.229, 12.701], [4.507, 0.024, 14.268], [8.722, 10.004, 9.419], [9.449, 0.382, 8.237], [4.343, 6.039, 6.302], [8.344, 2.953, 5.5], [7.999, 0.969, 11.962], [5.595, 2.671, 9.986], [5.515, 8.871, 12.417], [0.892, 5.282, 7.173], [4.426, 1.811, 6.26], [4.299, 2.592, 7.683], [5.72, 2.302, 5.412], [7.413, 1.827, 24.223], [0.436, 2.906, 20.446], [2.16, 0.684, 24.642], [0.436, 8.354, 20.492], [3.913, 1.834, 24.222], [0.59, 8.632, 12.51], [8.949, 0.182, 19.082], [2.157, 5.937, 24.65], [0.41, 3.087, 22.644], [9.16, 8.377, 24.592], [5.814, 6.987, 20.266], [5.706, 9.438, 20.976], [3.782, 2.995, 20.576], [5.665, 0.683, 24.646], [3.056, 3.997, 18.816], [3.137, 8.006, 14.956], [2.206, 4.405, 21.051], [7.469, 3.115, 20.437], [4.346, 1.232, 19.965], [0.408, 5.612, 22.836], [3.908, 7.087, 24.22], [2.398, 0.308, 19.219], [9.161, 9.745, 23.113], [5.889, 6.087, 18.324], [7.502, 8.084, 20.515], [7.224, 4.797, 19.372], [9.224, 5.517, 19.252], [9.194, 4.255, 20.963], [9.158, 5.935, 24.653], [0.41, 1.83, 24.223], [5.662, 9.748, 23.117], [5.593, 3.778, 20.992], [5.66, 5.939, 24.649], [2.058, 1.78, 20.748], [1.836, 3.808, 16.411], [2.227, 9.492, 20.952], [7.413, 0.362, 22.825], [5.66, 3.125, 24.597], [9.161, 3.122, 24.605], [2.16, 9.751, 23.114], [2.157, 8.378, 24.586], [0.409, 8.338, 22.633], [7.411, 7.084, 24.222], [0.409, 0.365, 22.827], [9.16, 4.494, 23.13], [7.42, 3.085, 22.644], [5.656, 8.38, 24.592], [9.261, 1.213, 17.386], [3.911, 8.339, 22.634], [7.059, 1.482, 19.306], [0.5, 0.317, 16.406], [0.639, 6.943, 18.946], [3.474, 1.879, 17.629], [5.618, 0.036, 18.979], [7.321, 9.389, 18.913], [7.415, 8.334, 22.636], [3.909, 5.611, 22.837], [10.148, 1.885, 15.257], [3.914, 0.365, 22.83], [5.66, 4.499, 23.128], [2.162, 3.125, 24.597], [0.294, 9.406, 15.037], [9.324, 1.785, 20.337], [7.979, 6.959, 18.483], [0.408, 7.086, 24.219], [9.106, 9.51, 20.922], [4.031, 8.069, 20.527], [9.159, 0.678, 24.643], [0.47, 10.049, 19.25], [7.412, 5.611, 22.836], [2.157, 4.498, 23.126], [3.912, 3.087, 22.64], [10.123, 4.197, 12.92], [7.066, 2.922, 15.816], [9.374, 9.203, 17.466], [8.579, 6.705, 15.772], [8.976, 3.855, 17.953], [8.041, 9.284, 15.129], [2.089, 5.747, 19.508], [1.261, 3.277, 14.328], [0.556, 4.521, 19.185], [1.454, 2.229, 12.434], [8.846, 2.887, 16.405], [5.256, 0.107, 17.024], [2.042, 1.266, 15.242], [8.826, 7.531, 13.266], [2.36, 7.253, 13.527], [9.233, 6.992, 20.734], [2.193, 7.003, 20.92], [1.14, 2.059, 18.399], [9.255, 5.802, 14.126], [4.567, 0.831, 11.713], [6.115, 7.621, 17.045], [9.525, 4.328, 15.385], [3.834, 0.777, 15.94], [3.786, 6.485, 18.944], [9.424, 9.216, 13.806], [0.562, 6.221, 14.244], [7.941, 8.158, 16.742]]}, "structure_after_r2SCAN": {"cell_angstrom": [10.5, 10.5, 30.0], "elements": "O O O O O Si Si O Si Si Si Si O O O O O O Si O O O Si O Si Si O Si Si O O O O O O Si O O O O Si O O O O Si Si Si O O O Si Si Si O O O O O O O Si O O O Si O O Si Si O O Hf Hf O Hf Hf O Hf O O O O O Hf O O O O Hf O O Hf Hf Hf Hf Hf O Hf O O Hf Hf O O O O O O O O Hf O O Hf O Hf O O O O O Hf O O Hf O O O O O Hf O O O O Hf O Hf O O O Hf O O O O O O O Ta Ce O O Ta O O O Ce O O O Ta O O O Ta O Ta O Ta", "tags": "111000101010110100111100010011000101110011101011010100111101110001110000212121122211121111122121111122212111222222222221211111122122211121121222111111111111111111111111111", "positions_angstrom": [[7.871, 0.485, 10.404], [1.333, 8.203, 9.882], [3.063, 5.092, 13.528], [3.056, 2.138, 5.469], [9.836, 2.84, 7.762], [6.588, 8.017, 8.719], [8.767, 4.068, 11.994], [6.633, 6.939, 7.515], [2.857, 8.236, 9.503], [5.746, 5.693, 7.027], [4.598, 4.86, 13.069], [9.728, 3.36, 6.208], [10.425, 6.528, 11.106], [8.069, 2.627, 11.973], [7.892, 8.933, 8.564], [6.788, 0.574, 12.893], [4.562, 0.267, 6.637], [6.863, 2.815, 7.702], [5.212, 7.6, 11.402], [4.64, 3.483, 12.216], [4.108, 9.395, 18.801], [6.306, 7.425, 10.211], [1.737, 2.535, 6.303], [1.404, 1.349, 7.379], [3.181, 6.99, 6.882], [0.091, 5.187, 10.201], [0.522, 5.616, 8.711], [4.098, 9.515, 7.503], [0.211, 8.12, 11.005], [2.517, 10.308, 16.946], [2.936, 9.624, 8.655], [5.341, 8.984, 8.392], [10.031, 4.957, 6.333], [9.549, 9.074, 10.447], [1.696, 6.51, 6.481], [4.467, 2.344, 11.085], [3.72, 8.017, 10.858], [5.62, 4.712, 14.313], [3.284, 7.019, 8.517], [5.412, 4.876, 8.388], [2.507, 3.09, 17.485], [0.541, 1.761, 9.881], [5.003, 6.239, 12.248], [1.871, 3.975, 7.071], [4.71, 2.505, 15.306], [6.883, 3.196, 6.107], [1.564, 2.622, 10.835], [5.754, 3.71, 15.588], [3.531, 8.483, 6.38], [5.642, 4.61, 16.926], [0.426, 2.668, 5.347], [5.322, 10.421, 12.779], [5.512, 3.273, 8.502], [0.095, 1.511, 8.335], [9.171, 4.424, 10.445], [7.94, 5.21, 12.802], [3.071, 2.419, 10.29], [1.278, 4.219, 10.691], [6.562, 4.777, 5.978], [9.298, 0.357, 12.643], [4.474, -0.052, 14.146], [8.723, 10.006, 9.418], [9.449, 0.382, 8.237], [4.343, 6.039, 6.302], [8.344, 2.953, 5.5], [8.001, 1.03, 11.937], [5.611, 2.696, 9.991], [5.55, 8.859, 12.356], [0.892, 5.282, 7.173], [4.426, 1.811, 6.26], [4.299, 2.592, 7.683], [5.72, 2.302, 5.412], [7.636, 1.862, 23.968], [0.617, 2.985, 20.164], [2.383, 0.719, 24.387], [0.648, 8.413, 20.237], [4.136, 1.869, 23.968], [0.694, 8.674, 12.444], [9.141, 0.232, 18.906], [2.38, 5.972, 24.395], [0.633, 3.122, 22.389], [9.383, 8.412, 24.337], [5.989, 7.039, 20.075], [5.928, 9.483, 20.724], [4.012, 3.054, 20.327], [5.888, 0.718, 24.391], [3.25, 4.073, 18.599], [3.252, 7.901, 15.244], [2.394, 4.47, 20.796], [7.726, 3.191, 20.13], [4.57, 1.264, 19.814], [0.631, 5.647, 22.581], [4.131, 7.122, 23.965], [2.623, 0.373, 19.018], [9.384, 9.78, 22.859], [6.043, 6.156, 18.132], [7.707, 8.102, 20.271], [7.425, 4.951, 19.2], [9.416, 5.596, 19.024], [9.437, 4.32, 20.72], [9.381, 5.97, 24.398], [0.633, 1.865, 23.968], [5.885, 9.783, 22.862], [5.823, 3.816, 20.718], [5.883, 5.974, 24.395], [2.255, 1.87, 20.448], [2.089, 3.974, 16.232], [2.45, 9.542, 20.718], [7.636, 0.397, 22.57], [5.883, 3.16, 24.342], [9.384, 3.157, 24.351], [2.382, 9.786, 22.859], [2.38, 8.413, 24.331], [0.632, 8.373, 22.378], [7.634, 7.119, 23.967], [0.632, 0.4, 22.573], [9.383, 4.529, 22.876], [7.643, 3.12, 22.389], [5.88, 8.415, 24.337], [9.398, 1.188, 17.162], [4.134, 8.374, 22.379], [7.279, 1.508, 19.104], [0.709, 0.486, 16.256], [0.864, 7.044, 18.698], [3.646, 1.93, 17.524], [5.824, 0.092, 18.8], [7.507, 9.434, 18.661], [7.638, 8.369, 22.381], [4.132, 5.646, 22.582], [10.307, 2.069, 15.151], [4.137, 0.4, 22.575], [5.883, 4.534, 22.873], [2.385, 3.16, 24.343], [0.495, 9.538, 14.904], [9.545, 1.813, 20.168], [8.146, 7.046, 18.318], [0.632, 7.121, 23.965], [9.304, 9.525, 20.671], [4.224, 8.12, 20.289], [9.382, 0.714, 24.389], [0.695, 10.153, 19.048], [7.635, 5.646, 22.581], [2.38, 4.533, 22.872], [4.135, 3.122, 22.386], [10.087, 4.189, 12.952], [7.232, 2.969, 15.652], [9.58, 9.203, 17.378], [8.645, 6.847, 15.66], [9.05, 3.655, 18.054], [8.224, 9.456, 15.052], [2.282, 5.815, 19.261], [1.403, 3.427, 14.2], [0.749, 4.608, 18.88], [1.52, 2.236, 12.39], [8.98, 2.95, 16.326], [5.471, 0.19, 16.838], [2.2, 1.449, 15.152], [8.934, 7.645, 13.212], [2.433, 7.423, 13.731], [9.459, 7.018, 20.51], [2.384, 7.059, 20.69], [1.273, 2.139, 18.086], [9.305, 5.897, 14.074], [4.587, 0.825, 11.642], [6.233, 7.718, 16.927], [9.596, 4.522, 15.493], [3.982, 0.781, 15.83], [3.979, 6.555, 18.712], [9.58, 9.331, 13.71], [0.629, 6.258, 14.129], [8.061, 8.321, 16.647]]}, "run_times": ["melt and quench of 2 cells with the learned potential PET-MAD, 64 runs (171 atoms): 2,213 to 5,624 s each on 4 vCPUs (AMD EPYC, Intel Xeon).", "r²SCAN relaxation, 128 runs (171 atoms): 453 to 12,162 s each on 16 vCPUs (AMD EPYC, Intel Xeon).", "HSE06 single point, 4 runs (171 atoms): 829 to 1,451 s each on 16 vCPUs (Intel Xeon)."]}